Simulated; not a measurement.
{"reaction": "Ta(vinyl)Cl4 → TaHCl4 + C2H2", "what": "β-Hydride elimination from vinyl in tetrachloro(vinyl)tantalum, in the gas", "ligands": {"vinyl": "vinyl"}, "about": "Each species is calculated as one uncharged molecule in vacuum, in its lowest form found, whatever its form in a real solid, liquid or vapour. Molecules are chosen to fill series, and some have never been made.", "series": ["β-Hydride elimination from X in TaCl4X, in the gas"], "method": {"program": "The DFT code, in Gaussian basis sets, with all electrons and scalar relativity (X2C).", "structures": "Shapes, conformers and spins were searched with the learned potential OrbMol-v2. The lowest few of each spin were then relaxed in PBE0-D3(BJ), which also gave the harmonic vibrations. That used x2c-TZVPPall on C and H, and the energies' basis on other atoms.", "energies": "Single points on those structures, each with a search for lower electronic states, in x2c-TZVPPall (quadruple zeta from K on) with added diffuse functions, and with no counterpoise correction. Open shells are unrestricted, and so is a singlet where that lowers it. Each species has the spin that is lowest in ωB97M-V, which is the main method. ωB97M(2) is a double hybrid.", "CCSD(T)": "On restricted Hartree–Fock orbitals, in x2c-TZVPPall, plus MP2's change on going to x2c-QZVPPall with added diffuse functions. Hf to Hg instead have cc-pwCVTZ-PP and cc-pwCVQZ-PP, with core potentials. The valence is correlated, with any shells just under it, and the rest is frozen. It isn't extrapolated to a complete basis.", "thermal_terms": "An ideal gas at 1 bar, of rigid rotors with PBE0-D3(BJ)'s unscaled harmonic vibrations. The entropy of modes under about 100 cm⁻¹ is damped by Grimme's formula. Only one conformer counts, so entropies and free energies of floppy molecules are rough. All the methods share these terms, and the spin–orbit shift.", "charges_and_bond_orders": "Intrinsic charges and spin populations come from the DFT code's own form of intrinsic atomic orbitals, and bond orders are Wiberg–Mayer indices in similar orbitals.", "spin_orbit_coupling": "Its shift is that of self-consistent two-component PBE0, in a triple-zeta basis with spin–orbit core potentials on heavy atoms. A light degenerate radical has its first-order lowering instead, and a free F, Cl or Br atom has its hydride's shift plus that lowering (an atom's from the DFT code's built-in PBE atom)."}, "check_against_measurements": "This kind of step is unchecked, as the check had no such case. On 16 measured enthalpies of reductive elimination (of H2, CH4, SiH4 or a halogen, mostly from groups 13 and 14), ωB97M-V is off by a mean of 11 kJ/mol (3.7%), and passes the marks that were set beforehand.", "check_of_the_search": "Of 139 random reactions that were searched again, with 2.5 times the effort and other random starts, 0 of 263 species and 2 of 32 saddles came out over 4 kJ/mol lower. The largest fall in a barrier was 41 kJ/mol (13%). The reaction enthalpies moved by a mean of 0.1 kJ/mol (0.04%). That leaves out 1 whose repeat hadn't ended.", "products_less_reactants": {"enthalpy_at_298_K_kJ_per_mol": {"ωB97M-V": 169.7, "PBE0-D3(BJ)": 191.5, "r²SCAN-D4": 185.7, "ωB97M(2)": 170.5, "CCSD(T)": 167.8}, "agreement": "The 5 values agree on its sign. They span 24 kJ/mol, or 14% of ωB97M-V's.", "its_parts_kJ_per_mol": {"ωB97M-V electronic energy": 185.9, "spin–orbit shift": -0.1, "PBE0-D3(BJ) zero-point energy": -18.2, "heating to 298 K": 2.0}, "PBE0-D3(BJ)_entropy_at_298_K_J_per_mol_K": 135, "ωB97M-V_Gibbs_energy_at_1_bar_kJ_per_mol": {"298 K": 129, "500 K": 100, "700 K": 71}, "D3(BJ)_dispersion's_part_of_PBE0's_value_kJ_per_mol": 12.5}, "barrier": {"path": "One step, in the reactant's spin, in which a hydrogen moves from the ligand's β carbon to the centre, through a four-membered ring. No other mechanism was searched, and one may be faster.", "search": "It's the lowest found in 16 tries with the learned potential OrbMol-v2, refined in PBE0-D3(BJ). It was followed downhill to both sides in PBE0-D3(BJ) too.", "check_against_measurements": "This reaction counts as unchecked, as the check had too few cases like it. A check on 9 measured activation energies (of β-hydride elimination from alkyls of B, Al and Ga, and of the decay of SiH4, Si2H6 and GeH4) missed its marks, as only 5 gave a saddle in PBE0. With ωB97M-V added for such saddles, 9 of the same cases give one, and ωB97M-V is off by a mean of 10 kJ/mol (6.3%), and most on Si2H6, whose saddle lies under its products. Its changes between like molecules are 83% off, and too few are clear for a verdict.", "notes": ["In enthalpy the saddle lies below the separate products, so parting those takes more than this barrier."], "from_the_separate_reactants_to_the_saddle_without_tunnelling": {"enthalpy_at_298_K_kJ_per_mol": {"ωB97M-V": 164.5, "PBE0-D3(BJ)": 178.8, "r²SCAN-D4": 176.9, "ωB97M(2)": 164.3, "CCSD(T)": 166.3}, "agreement": "The 5 values agree on its sign. They span 15 kJ/mol, or 9% of ωB97M-V's.", "its_parts_kJ_per_mol": {"ωB97M-V electronic energy": 179.4, "spin–orbit shift": 0.6, "PBE0-D3(BJ) zero-point energy": -15.4, "heating to 298 K": -0.1}, "PBE0-D3(BJ)_entropy_at_298_K_J_per_mol_K": -2, "ωB97M-V_Gibbs_energy_at_1_bar_kJ_per_mol": {"298 K": 165, "500 K": 165, "700 K": 165}, "D3(BJ)_dispersion's_part_of_PBE0's_value_kJ_per_mol": -2.4}, "saddle_in_PBE0-D3(BJ)": {"imaginary_wavenumber_cm⁻¹": 234, "breaking": [{"bond": "C–H", "length_Å": 1.876, "order": 0.15}, {"bond": "Ta–C", "length_Å": 2.528, "order": 0.29}], "forming": [{"bond": "Ta–H", "length_Å": 1.752, "order": 0.66}], "moving_hydrogen's_intrinsic_charge_e": -0.14, "centre's_intrinsic_charge_e": 1.23, "atoms_Å": "Ta 0.000 0.000 0.000; C 0.306 -0.246 -2.599; C 1.065 -1.023 -2.051; H -0.232 0.360 -3.292; H -0.901 0.544 -1.400; H 1.806 -1.755 -1.824; Cl -1.040 0.811 1.848; Cl -1.496 -1.752 -0.167; Cl 1.854 -1.164 0.775; Cl 1.067 2.012 -0.396"}}, "rates": {"method": "Transition-state theory for this one path, with no tunnelling or recrossing. It's capped where the step or its reverse would outrun the collisions of hard spheres 5 Å across. It's the forward rate alone, in the high-pressure limit, so a small molecule at a reactor's pressure can be far slower, and a surface far faster. The rates aren't checked against measurements, and an error of 10 kJ/mol changes one 8-fold at 300 °C. The methods share their entropies, whose error can be tenfold too, and isn't in the spread.", "200 °C": {"log10_of_the_rate_per_s": {"ωB97M-V": -5.2, "PBE0-D3(BJ)": -6.8, "r²SCAN-D4": -6.6, "ωB97M(2)": -5.2, "CCSD(T)": -5.4}, "spread_across_methods_in_powers_of_ten": 1.6, "in_ωB97M-V": {"set_by": "the saddle", "ΔH_kJ_per_mol": 165, "log10_of_the_prefactor_of_exp(−ΔH/RT)_per_s": 13.0}}, "300 °C": {"log10_of_the_rate_per_s": {"ωB97M-V": -2.0, "PBE0-D3(BJ)": -3.3, "r²SCAN-D4": -3.1, "ωB97M(2)": -2.0, "CCSD(T)": -2.1}, "spread_across_methods_in_powers_of_ten": 1.3, "in_ωB97M-V": {"set_by": "the saddle", "ΔH_kJ_per_mol": 165, "log10_of_the_prefactor_of_exp(−ΔH/RT)_per_s": 13.1}}, "400 °C": {"log10_of_the_rate_per_s": {"ωB97M-V": 0.3, "PBE0-D3(BJ)": -0.8, "r²SCAN-D4": -0.6, "ωB97M(2)": 0.4, "CCSD(T)": 0.2}, "spread_across_methods_in_powers_of_ten": 1.1, "in_ωB97M-V": {"set_by": "the saddle", "ΔH_kJ_per_mol": 165, "log10_of_the_prefactor_of_exp(−ΔH/RT)_per_s": 13.2}}}, "species": [{"species": "Ta(vinyl)Cl4", "name": "tetrachloro(vinyl)tantalum", "formula": "C2H3Cl4Ta", "spin": "singlet", "starts_relaxed": {"by the learned potential": 32, "by DFT, until clearly higher": 1}, "in_PBE0-D3(BJ)": {"bonds_to_the_centre": [{"ligand": "vinyl", "count": 1, "distances_Å": {"Ta–C": 2.118}, "bond_order": 0.93, "relaxed_force_constant_N_per_m": 222, "ligand's_intrinsic_charge_e": -0.2}, {"ligand": "Cl", "count": 2, "distances_Å": {"Ta–Cl": 2.276}, "bond_order": 1.04, "relaxed_force_constant_N_per_m": 246, "ligand's_intrinsic_charge_e": -0.27}, {"ligand": "Cl", "count": 2, "distances_Å": {"Ta–Cl": 2.313}, "bond_order": 0.95, "relaxed_force_constant_N_per_m": 224, "ligand's_intrinsic_charge_e": -0.31}], "angles_degrees": {"C–Ta–Cl": [85, 88, 117, 118], "Cl–Ta–Cl": [91, 92, 125, 173]}, "centre's_charge_e": {"intrinsic": 1.34, "Bader": 2.54}, "dipole_moment_D": 1.77, "highest_filled_level_eV": -8.55, "orbital_gap_eV": 5.2, "zero_point_energy_kJ_per_mol": 123.5, "entropy_at_298_K_J_per_mol_K": 445, "strongest_harmonic_infrared_bands_[cm⁻¹,km/mol]": [[367, 161], [399, 106], [462, 41], [531, 50], [1428, 35]], "atoms_Å": "Ta 0.000 0.000 0.000; C -0.075 0.783 -3.008; C 0.113 -0.183 -2.107; H -0.105 0.560 -4.072; H -0.214 1.822 -2.732; H 0.233 -1.196 -2.486; Cl -1.953 0.732 0.911; Cl -0.782 -2.176 -0.050; Cl 1.846 -0.609 1.174; Cl 0.761 2.169 -0.223"}}, {"species": "TaHCl4", "name": "tetrachlorohydridotantalum", "formula": "HCl4Ta", "spin": "singlet", "starts_relaxed": {"by the learned potential": 16, "by DFT, until clearly higher": 3}, "in_PBE0-D3(BJ)": {"bonds_to_the_centre": [{"ligand": "H", "count": 1, "distances_Å": {"Ta–H": 1.722}, "bond_order": 0.84, "relaxed_force_constant_N_per_m": 228, "ligand's_intrinsic_charge_e": -0.16}, {"ligand": "Cl", "count": 2, "distances_Å": {"Ta–Cl": 2.29}, "bond_order": 1.01, "relaxed_force_constant_N_per_m": 252, "ligand's_intrinsic_charge_e": -0.28}, {"ligand": "Cl", "count": 2, "distances_Å": {"Ta–Cl": 2.26}, "bond_order": 1.07, "relaxed_force_constant_N_per_m": 268, "ligand's_intrinsic_charge_e": -0.25}], "angles_degrees": {"Cl–Ta–Cl": [96, 122, 157], "Cl–Ta–H": [78, 119]}, "centre's_charge_e": {"intrinsic": 1.21, "Bader": 2.47}, "dipole_moment_D": 0.45, "highest_filled_level_eV": -8.66, "orbital_gap_eV": 5.42, "zero_point_energy_kJ_per_mol": 33.9, "entropy_at_298_K_J_per_mol_K": 381, "strongest_harmonic_infrared_bands_[cm⁻¹,km/mol]": [[368, 20], [383, 256], [409, 11], [906, 17], [1986, 88]], "atoms_Å": "Ta 0.000 0.000 0.000; H 0.245 1.136 -1.271; Cl 2.252 -0.191 -0.365; Cl -2.119 0.804 -0.321; Cl -0.493 -2.144 -0.519; Cl 0.180 0.693 2.144"}}, {"species": "C2H2", "name": "acetylene", "formula": "C2H2", "smiles": "C#C", "spin": "singlet"}], "run_times": ["search over shapes, conformers and spins, with the learned potential OrbMol-v2, 3 runs (4 to 10 atoms): 14 to 51 s each on 4 vCPUs (AMD EPYC).", "PBE0-D3(BJ) relaxations and vibrations, in the DFT code (10 atoms): 278 s on 8 vCPUs (AMD EPYC).", "single points in four functionals, with PBE0's charges and bond orders, in the DFT code, 2 runs (10 atoms): 117 to 169 s each on 8 vCPUs (AMD EPYC).", "PBE0-D3(BJ) relaxations and vibrations, in the DFT code, 2 runs (4 to 6 atoms): 8 to 422 s each on 4 vCPUs (AMD EPYC).", "single points in four functionals, with PBE0's charges and bond orders, in the DFT code, 2 runs (4 to 6 atoms): 18 to 115 s each on 4 vCPUs (AMD EPYC).", "PBE0 single points without and with spin–orbit coupling, in the DFT code, 4 runs (4 to 10 atoms): 5 to 25 s each on 4 vCPUs (AMD EPYC).", "CCSD(T) in a triple-zeta basis, and MP2 in a quadruple-zeta one, in the DFT code, 3 runs (6 to 10 atoms): 32 to 249 s each on 16 vCPUs (AMD EPYC).", "CCSD(T) in a triple-zeta basis, and MP2 in a quadruple-zeta one, in the DFT code (4 atoms): 8 s on 4 vCPUs (AMD EPYC).", "search for the saddle point, with the learned potential OrbMol-v2 (10 atoms): 142 s on 4 vCPUs (AMD EPYC).", "PBE0-D3(BJ) saddle search and vibrations, in the DFT code (10 atoms): 846 s on 8 vCPUs (AMD EPYC)."]}